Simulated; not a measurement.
{"formula": "AcPt2Pb", "space_group": "Pmma", "property": "electric field gradients and quadrupole couplings", "method": {"name": "r²SCAN", "program": "dft", "known_error": "These runs use's own PAW data, which differ from the ground state's."}, "notes": ["The gradients are for atoms at rest. Vzz is the tensor's principal value of largest size. A site's number counts its element's sites in the structure's order.", "Spin–orbit coupling is left out, which can move the gradients at and beside Pt and Pb. In our tests it moved some heavy elements' by next to nothing, and Bi's in Bi₂Se₃ by over half."], "caution": "Some of these results are doubtful; see the notes after them.", "structure": {"cell": {"a": 5.951, "b": 4.325, "c": 7.661}, "sites": [["Ac", "2e", 0.25, 0, 0.2419], ["Pt", "2b", 0, 0.5, 0], ["Pt", "2e", 0.25, 0, 0.8454], ["Pb", "2f", 0.25, 0.5, 0.6274]], "relaxed_in": "r²SCAN", "starting_structure": "a calculated one from the Alexandria database"}, "values": {"sites": {"Ac": {"Vzz_1e21_V_per_m2": -14.9, "asymmetry": 0.78}, "Pt1": {"Vzz_1e21_V_per_m2": 20.6, "asymmetry": 0.35, "Vzz_axis": "at 81° to its shortest bond (to Pt)"}, "Pt2": {"Vzz_1e21_V_per_m2": -13.7, "asymmetry": 0.9, "Vzz_axis": "along b"}, "Pb": {"Vzz_1e21_V_per_m2": -29.1, "asymmetry": 0.86}}}, "ground_state": {"method": "r²SCAN", "program": "dft", "energy_above_hull_meV_per_atom": 0, "magnetic_order": "none"}, "notes_on_the_results": {"notes": ["By Löwdin's projections in the DFT code, Pt1's d orbitals hold 9.00 electrons, and dxy + dx²−y² − (dxz + dyz)/2 − dz² is −0.06, with z along the axis of Vzz; Pt2's d orbitals hold 8.97 electrons, and dxy + dx²−y² − (dxz + dyz)/2 − dz² is +0.08, with z along the axis of Vzz. These counts move charge from anions to cations, so they compare only between sites with like neighbours, and to about 0.03 electron. A positive imbalance makes Vzz more positive, but uneven p orbitals, which aren't counted, often outweigh it.", "The gradient at Pt1 and Pt2 is what is left of large parts that cancel.", "At Ac and Pb, a coarser mesh of k-points may change the gradient by up to a quarter, or by 0.04 × 10²¹ V/m² where it is small.", "We haven't compared a gradient at Ac, Pt1, Pt2 and Pb with measurement, so the known error doesn't cover it.", "Where the asymmetry is near 1, Vzz's sign and axis say little."]}, "run_times": {"this_property": ["r²SCAN single point with electric field gradients (8 atoms, 1,960 k-points): 3.4 min on 4 vCPUs (Intel Xeon).", "r²SCAN single point with electric field gradients on a coarser k-mesh as a check (8 atoms, 924 k-points): 33 s on 4 vCPUs (Intel Xeon).", "r²SCAN single point (8 atoms, 450 k-points): 23 s on 4 vCPUs (AMD EPYC).", "Together these used 17 vCPU-minutes."]}}